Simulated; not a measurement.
{"formula": "MoP", "space_group": "I4_1md", "property": "surface energy and work function", "of": {"face": "(1 0 3)", "terminations": ["Mo, with MoP at 0.61 Å beneath it as cut", "P, with MoP at 0.61 Å beneath it as cut"]}, "method": {"name": "r²SCAN on a slab", "program": "dft", "known_error": "In our r²SCAN tests, work functions were 0.2 eV too low on average and up to 0.7 (37 faces of 16 crystals), and five elements' mean surface energies within 21% of measurement; compounds' are untested."}, "notes": ["The surface stress is rough: in our test on one face of a metal, it went from 0.8 to 1.9 N/m with the mesh and the thickness.", "The cut breaks 21.1 Mo–Mo (3.21 to 3.23 Å) and 21.1 Mo–P (2.45 to 2.47 Å) bonds per nm², for the two new faces together.", "The slab's two sides differ, so its energy and stress are their means, and any pair of numbers is in the order of the terminations.", "The slab is bare and stoichiometric. A learned potential (PET-OMat) chose its cut and starting positions, from which r²SCAN relaxed it, with its middle held. A reconstruction may have been missed, and no other thickness was tried."], "values": {"mean_surface_energy_J_per_m2": 1.93, "work_function_eV": [4.37, 5.03], "mean_tensile_surface_stress_averaged_over_directions_N_per_m": 1.8, "outer_atoms_move_out_from_slab_middle_A": [{"Mo": -0.33}, {"P": -0.02}]}, "structure": {"cell": {"a": 3.211, "c": 11.209}, "sites": [["Mo", "4a", 0, 0, 0], ["P", "4a", 0, 0, 0.4178]], "relaxed_in": "r²SCAN", "starting_structure": "a calculated one from the Alexandria database", "slab": {"atoms": 24, "thickness_A": 14.6, "surface_cell": {"a": 3.21, "b": 7.56, "gamma": 102.3}}}, "ground_state": {"method": "r²SCAN", "program": "dft", "energy_above_hull_meV_per_atom": 46, "magnetic_order": "none"}, "notes_on_the_results": {"notes": ["The remaining notes are on the crystal's structure and ground state.", "The crystal lies 46 meV per atom above another structure of this formula, a measured one (COD 1539074) in space group P-6m2."]}, "run_times": {"this_property": ["The learned potential PET-OMat, first guess at the structure, which DFT may not use (4 atoms): 11 s on 4 vCPUs (AMD EPYC).", "The learned potential PET-OMat, screening and relaxations of candidate slabs, 4 runs (at most 112 atoms): from 22 s (1 face) to 2.0 min (12 faces) on 16 vCPUs, summing to 3.7 min.", "r²SCAN relaxation in a fixed cell, 4 runs (cell with vacuum): from 15 s (12 atoms, 144 k-points, 5 steps) to 88 s (40 atoms, 36 k-points, 7 steps) on 16 vCPUs (AMD EPYC), summing to 3.1 min.", "r²SCAN single point, 5 runs: from 15 s (12 atoms, 289 k-points, cell with vacuum) to 70 s (40 atoms, 81 k-points, cell with vacuum) on 16 vCPUs (AMD EPYC), summing to 3.3 min.", "r²SCAN single point, 3 runs (4 atoms): from 37 s (3,468 k-points) to 68 s (3,672 k-points) on 4 vCPUs (AMD EPYC), summing to 2.9 min.", "Together these used 2.9 vCPU-hours.", "These runs were for 4 cuts of its faces together."]}}